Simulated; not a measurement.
{"formula": "CaPdIn", "space_group": "Pnma", "property": "orbital make-up of the electronic states", "method": {"name": "r²SCAN, with Löwdin's projections of the states", "program": "our DFT code", "known_error": "In our tests on 61 crystals, our DFT code and VASP agreed within 0.05 eV on a centre and 1 point on a share nine times in ten, but another choice of orbitals often changes a share by 10 to 60% of itself, and typically moves a centre by 0.1 eV, or by 0.3 for an early metal's d and 0.7 for a metal's p."}, "notes": ["Our DFT code projects the states on free atoms' orbitals, made orthogonal by Löwdin's method, and our own script averages over energy, so counts and shares are approximate.", "A shell's centre is the mean energy of the middle 80% of its filled states, over all its element's atoms, and its marks are the means around their 10% and 90% points. Its count includes its share of the bonds, so a formally empty shell has one too.", "Energies are from the Fermi level, and states are counted down to −12 eV, or −17 for In 5s and In 5p. A shell may have gaps between its marks, so its centre is a mean and needn't be a level. Weight in a distant band can pull a mark far out, and the centre too.", "Densities of states are of both spins, and are converged to about 5%, except beside narrow peaks and in dips. Those at the Fermi level are averaged over about 0.1 eV, so beside a steep edge they take in its tail.", "The rest of the states lies in shells that aren't named, such as most elements' outer s, or in no orbital, as between the atoms. Most metals' empty p shells aren't projected on, so their neighbours' counts and shares take in part of that weight.", "The empty d shell of Ca is projected on for the shares, and not for the counts.", "The d shell of Ca is wide enough to take in part of the neighbours' states, so its weight at the Fermi level can be too high.", "These states are calculated without spin–orbit coupling, which would split In 5p."], "structure": {"cell": {"a": 7.314, "b": 4.393, "c": 8.45}, "sites": [["Ca", "4c", 0.0325, 0.25, 0.1785], ["Pd", "4c", 0.2696, 0.25, 0.8734], ["In", "4c", 0.1471, 0.25, 0.5622]], "relaxed_in": "r²SCAN", "starting_structure": "a calculated one from the Materials Project"}, "values": {"filled_shells": {"Pd 4d": {"electrons_per_atom": 9.5, "centre_eV": -3.03, "lower_mark_eV": -3.8, "upper_mark_eV": -2.2}, "In 5s": {"electrons_per_atom": 1.4, "centre_eV": -5.57, "lower_mark_eV": -7.6, "upper_mark_eV": -1.4}, "In 5p": {"electrons_per_atom": 2.5, "centre_eV": -2.32, "lower_mark_eV": -5.0, "upper_mark_eV": -0.3}}, "states_at_the_fermi_level_per_eV_per_atom": 0.44, "mean_states_per_eV_per_atom_in_ranges_from_the_fermi_level": {"−1.5 to 0 eV": 0.42, "−0.3 to 0 eV": 0.47, "0 to 0.3 eV": 0.43, "0 to 1.5 eV": 0.44}, "shares_at_the_fermi_level_percent": {"In 5p": 48, "Ca 3d": 22, "Pd 4d": 14, "In 5s": 4, "the rest": 12}, "states_at_the_fermi_level_per_eV_per_atom_of_its_element": {"Ca 3d": 0.29, "Pd 4d": 0.18, "In 5s": 0.057, "In 5p": 0.63}}, "ground_state": {"method": "r²SCAN", "program": "our DFT code", "energy_above_hull_meV_per_atom": 0, "magnetic_order": "none"}, "notes_on_the_results": {"notes": ["Within 1.5 eV of the Fermi level the density of states, per eV and atom and averaged over about 0.1 eV, is highest (0.52) at +1.10 eV. Within 1.5 eV of the Fermi level it is lowest (0.29) at −1.10 eV."]}, "run_times": {"this_property": ["Our DFT code, r²SCAN single point with density of states, 2 runs (12 atoms, 200 k-points, 1,080-point k-mesh for the density of states): 25 to 26 s each on 16 vCPUs (AMD EPYC).", "Of these, the runs added for the analysis of the shells used 6.7 vCPU-minutes.", "Of these, the runs added for the analysis of the Fermi level used 6.9 vCPU-minutes."]}}